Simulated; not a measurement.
{"formula": "AgNiCl4", "space_group": "P2/m", "property": "refractive index and optical absorption", "method": {"name": "r²SCAN+U+rVV10 by independent particles, moved to HSE06's gap, without excitons, local fields, phonons or spin–orbit coupling", "program": "dft", "known_error": "We have no test on magnets, and in our tests on 54 other crystals with direct gaps over 1.2 eV, it missed the refractive index measured below the gap by 3% on average."}, "notes": ["HSE06 can hold up moments and open a false gap in a compound that is really a metal, as many with one d electron or a mixed valence are.", "The onsets share the error of HSE06's gap. In our tests on 44 magnetic insulators of 3d metals, HSE06 missed the measured gap, mostly an edge of absorption, by 0.7 eV on average, and was usually too wide.", "The remaining notes are on the crystal's structure and ground state.", "r²SCAN+U+rVV10 can choose the wrong magnetic order, or give one to a crystal that really has none."], "caution": "Some of these results are doubtful; see the notes after them.", "values": {"refractive_index_at_long_wavelengths": 2.67, "electronic_permittivity": 7.11, "refractive_index_at_589_nm": 1.73, "refractive_index_at_589_nm_by_polarisation": {"at 24° from a": 1.26, "at 48° from c": 1.56, "along b": 2.22}, "birefringence_at_long_wavelengths": 0.792, "birefringence_at_589_nm": 0.967, "abbe_number": null, "onset_of_direct_absorption_at_1_per_μm_eV": 1.16, "onset_above_band_gap_eV": 0.24, "onset_of_direct_absorption_at_10_per_μm_eV": 1.18, "direct_absorption_at_589_nm_per_μm": 6.2, "efficiency_of_an_ideal_solar_cell_0.5_μm_thick_by_direct_absorption_percent": 24.4}, "structure": {"cell": {"a": 6.173, "b": 3.506, "c": 6.565, "beta": 114.14}, "sites": [["Ag", "1a", 0, 0, 0], ["Ni", "1f", 0, 0.5, 0.5], ["Cl", "2m", 0.2494, 0, 0.7213], ["Cl", "2n", 0.2328, 0.5, 0.2697]], "relaxed_in": "r²SCAN+U+rVV10 (U = 2.4 eV on Ni)", "starting_structure": "a calculated one from the Alexandria database"}, "ground_state": {"method": "r²SCAN+U+rVV10", "program": "dft", "energy_above_hull_meV_per_atom": 33, "magnetic_order": "antiferromagnetic"}, "notes_on_the_results": {"notes": ["Every transition is moved up by 0.84 eV, which makes the least direct gap 1.16 eV, as in HSE06. The band gap in HSE06 is 0.93 eV, and without phonons nothing is absorbed between the two.", "The transition across r²SCAN+U+rVV10's least direct gap is weak: its Kane energy 2|p|²/m is 0.15 eV, as a mean over polarisations. No transition at that point up to 3.0 eV higher has a mean Kane energy of 1 eV. But absorption is strong just above that gap, so the transition across the least direct gap doesn't describe the edge.", "The polarisations' onsets lie close together: their spread, from where one reaches 1 per μm to where all do, is 0.04 eV.", "Up to 8 eV, the mean ε₂, smoothed by 0.1 eV, has peaks of 10 at 1.3 eV, 2.7 at 2.4 eV, 3.2 at 3.1 eV and 2.3 at 5.1 eV.", "Light of 589 nm lies above the direct gap, so the index there is the real part of a complex one, which we haven't tested and which can change fast with the wavelength. The mean index rises by 0.1110 from 656 to 486 nm, for an Abbe number of 6.8, which doesn't count, since the crystal absorbs at or near those wavelengths.", "Sunlight (AM1.5G) offers 51.9 mA/cm² above the band gap of 0.93 eV, of which a film 500 nm thick on a mirror, with no reflection at its front, absorbs 41.8 by direct transitions. With only the radiative loss of a perfect absorber with that gap, a film's efficiency would be 24.4%. That is as uncertain as the absorption near the edge.", "The shift exceeds the gap that it corrects, so the strength of the absorption near the edge is uncertain. Where that absorption is strong, the index is uncertain too, even at long wavelengths. In a magnet one shift for all transitions is crude, and those within an ion's own shell, which colour many such crystals, are missing. Local fields would lower the index and the absorption most for light polarised perpendicular to its layers. In our tests on four layered semiconductors, that index less the one within the layers was 0.2 to 0.6 too high, so a large birefringence may be half the real one, and a small one many times too small or of the wrong sign.", "The remaining notes are on the crystal's structure and ground state.", "The crystal has moments on Ag, which has no U, and in our tests on such compounds so narrow a gap in r²SCAN+U+rVV10 was typically a seventh of HSE06's."]}, "run_times": {"this_property": ["HSE06 single point with band energies, 2 runs (12 atoms, 30 k-points, bands at 11 k-points, spin-polarised): 47 to 60 s each on 16 vCPUs (Intel Xeon).", "PBEsol+U single point, 2 runs (12 atoms, 12 k-points, spin-polarised): 5 to 12 s each on 4 vCPUs (Intel Xeon).", "PBEsol+U search for the lowest filling of the orbitals (12 atoms, 12 k-points, spin-polarised, light settings): 8 s on 4 vCPUs (Intel Xeon).", "r²SCAN+U+rVV10 single point with independent-particle optics (12 atoms, 336 k-points, 168-point k-mesh for the optics, 125 bands, k·p interpolation between the k-points, spin-polarised): 97 s on 16 vCPUs (Intel Xeon).", "r²SCAN+U+rVV10 single point with independent-particle optics (12 atoms, 336 k-points, 1 k-point for the optics, 26 empty bands, spin-polarised): 80 s on 16 vCPUs (Intel Xeon).", "Together these used 77 vCPU-minutes."]}}